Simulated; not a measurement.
{"formula": "V2O3F3", "space_group": "P1", "property": "orbital make-up of the electronic states", "method": {"name": "r²SCAN+U (U = 1 eV on V), with Löwdin's projections of the states", "program": "our DFT code", "known_error": "In our tests on eleven compounds of Cr to Ni, VASP's U, which acts on other orbitals than our DFT code's, gave the d states 1 to 9 points more of the valence edge, in one made the lowest empty state another band's, and moved the d states' centre up by up to 0.4 eV and the anion's p down by up to 0.6 in the five where those were compared, while another choice of orbitals often changes a share by 10 to 60% of itself."}, "notes": ["Our DFT code projects the states on free atoms' orbitals, made orthogonal by Löwdin's method, and our own script averages over energy, so counts and shares are approximate.", "A shell's centre is the mean energy of the middle 80% of its filled states, over all its element's atoms, and its marks are the means around their 10% and 90% points. Its count includes its share of the bonds, so a formally empty shell has one too.", "What a shell has below the lowest energy that is counted, as in the 2s bands of N, O and F, is left out, so its count can be short.", "Energies are from the valence-band top, and states are counted down to −12 eV. A shell may have gaps between its marks, so its centre is a mean and needn't be a level. Weight in a distant band can pull a mark far out, and the centre too.", "The U lowers the filled states of the shell that it acts on and raises the empty ones, so these figures depend on its size.", "The shares of the highest filled and the lowest empty state are means over any states that are degenerate with them. Those within 0.3 eV can differ, since a flatter band nearby can outweigh that state.", "The rest of the states lies in shells that aren't named, such as most elements' outer s, or in no orbital, as between the atoms. Most metals' empty p shells aren't projected on, so their neighbours' counts and shares take in part of that weight.", "The remaining notes are on the crystal's structure and ground state.", "Another structure of this formula is level with the crystal within the error of learned potentials' estimate, and it wasn't calculated. The estimate rests on a structure that a learned potential relaxed, and DFT didn't.", "r²SCAN+U can choose the wrong magnetic order, or give one to a crystal that really has none.", "A U can give moments to a compound with one d electron that really has none, as it does the metal SrVO₃, and VO₂, whose ions really pair."], "caution": "The crystal's structure or ground state is in some doubt; see the notes after the results.", "values": {"filled_shells": {"V 3d": {"electrons_per_atom": 2.8, "centre_eV": -4.18, "lower_mark_eV": -6.3, "upper_mark_eV": -0.5}, "O 2p": {"electrons_per_atom": 4.6, "centre_eV": -3.58, "lower_mark_eV": -5.7, "upper_mark_eV": -1.9}, "F 2p": {"electrons_per_atom": 5.6, "centre_eV": -4.68, "lower_mark_eV": -6.5, "upper_mark_eV": -2.9}}, "shares_within_0.3_eV_of_the_valence_band_top_percent": {"V 3d": 82, "F 2p": 11, "O 2p": 6, "the rest": 1}, "shares_within_0.3_eV_of_the_conduction_band_bottom_percent": {"V 3d": 75, "O 2p": 18, "F 2p": 4, "the rest": 3}, "shares_of_the_highest_filled_state_percent": {"V 3d": 80, "F 2p": 10, "O 2p": 9, "the rest": 1}, "shares_of_the_lowest_empty_state_percent": {"V 3d": 79, "O 2p": 15, "F 2p": 3, "the rest": 3}}, "structure": {"cell": {"a": 5.119, "b": 5.248, "c": 12.581, "alpha": 88.72, "beta": 90, "gamma": 61.38}, "sites": [["V", "1a", 0, 0, 0], ["V", "1a", 0.04, 0.9098, 0.4892], ["V", "1a", 0.3174, 0.3083, 0.6552], ["V", "1a", 0.3402, 0.3004, 0.1614], ["V", "1a", 0.641, 0.678, 0.8205], ["V", "1a", 0.7172, 0.5924, 0.3279], ["O", "1a", 0.0875, 0.439, 0.2547], ["O", "1a", 0.1673, 0.0968, 0.0905], ["O", "1a", 0.2781, 0.6387, 0.5655], ["O", "1a", 0.4175, 0.7632, 0.9202], ["O", "1a", 0.465, 0.9462, 0.7325], ["O", "1a", 0.657, 0.1439, 0.0402], ["O", "1a", 0.7862, 0.3059, 0.3977], ["O", "1a", 0.8512, 0.7709, 0.4291], ["O", "1a", 0.9949, 0.4732, 0.7076], ["F", "1a", 0.1211, 0.6199, 0.0575], ["F", "1a", 0.234, 0.1551, 0.5317], ["F", "1a", 0.3019, 0.8379, 0.3706], ["F", "1a", 0.5303, 0.4121, 0.7612], ["F", "1a", 0.5577, 0.5035, 0.201], ["F", "1a", 0.6203, 0.9645, 0.2356], ["F", "1a", 0.7651, 0.1098, 0.5915], ["F", "1a", 0.8975, 0.8073, 0.8717], ["F", "1a", 0.9504, 0.2814, 0.8982]], "relaxed_in": "r²SCAN+U (U = 1 eV on V)", "starting_structure": "a calculated one from the Alexandria database"}, "ground_state": {"method": "r²SCAN+U", "program": "our DFT code", "energy_above_hull_meV_per_atom": 8, "magnetic_order": "antiferromagnetic"}, "notes_on_the_results": {"notes": ["The remaining notes are on the crystal's structure and ground state.", "The electrons with a U may settle in several states, and this is the lowest that a search found in this cell."]}, "run_times": {"this_property": ["Our DFT code, r²SCAN+U single point with density of states (48 atoms, 45 k-points, 385-point k-mesh for the density of states, spin-polarised): 13 min on 16 vCPUs (Intel Xeon)."]}}